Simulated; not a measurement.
{"formula": "Li4MgN3H3", "space_group": "Imm2", "property": "electric field gradients and quadrupole couplings", "method": {"name": "r²SCAN", "program": "dft", "known_error": "In our tests on 74 crystals, 83 quadrupole couplings of various elements lay typically 10% from the measured ones, and within 25% four times in five, though small ones can be far off."}, "notes": ["The gradients are for atoms at rest. Vzz is the tensor's principal value of largest size. A coupling is the size of eQVzz/h, for the isotope's tabulated quadrupole moment Q (Stone, IAEA, INDC(NDS)-0833, 2021). A site's number counts its element's sites in the structure's order.", "Our tests had no ²H, and no ¹⁴N in a molecule. Where water or a CH₃, NH₃ or NH₄ group turns, a measured coupling is an average, and can be far smaller.", "The remaining notes are on the crystal's structure and ground state.", "The gap in r²SCAN is typically 20 to 30% too narrow, by our tests."], "values": {"sites": {"Li1": {"Vzz_1e21_V_per_m2": -0.107, "asymmetry": 0.51, "isotope": "7Li", "quadrupole_coupling_size_MHz": 0.103, "highest_NQR_line_MHz": 0.054}, "Li2": {"Vzz_1e21_V_per_m2": 0.052, "asymmetry": 0.54, "isotope": "7Li", "quadrupole_coupling_size_MHz": 0.051, "highest_NQR_line_MHz": 0.027}, "Mg": {"Vzz_1e21_V_per_m2": -1.35, "asymmetry": 0.61, "isotope": "25Mg", "quadrupole_coupling_size_MHz": 6.49, "highest_NQR_line_MHz": 1.83}, "N1": {"Vzz_1e21_V_per_m2": 6.24, "asymmetry": 0.07, "Vzz_axis": "along c (towards a neighbouring H)", "isotope": "14N", "quadrupole_coupling_size_MHz": 3.08, "highest_NQR_line_MHz": 2.36}, "N2": {"Vzz_1e21_V_per_m2": 5.74, "asymmetry": 0.05, "Vzz_axis": "towards a neighbouring H", "isotope": "14N", "quadrupole_coupling_size_MHz": 2.83, "highest_NQR_line_MHz": 2.16}, "H1": {"Vzz_1e21_V_per_m2": 3.84, "asymmetry": 0.11, "isotope": "2H", "quadrupole_coupling_size_MHz": 0.265, "highest_NQR_line_MHz": 0.206}, "H2": {"Vzz_1e21_V_per_m2": 3.65, "asymmetry": 0.01, "isotope": "2H", "quadrupole_coupling_size_MHz": 0.252, "highest_NQR_line_MHz": 0.19}}}, "structure": {"cell": {"a": 3.647, "b": 10.578, "c": 4.727}, "sites": [["Li", "4d", 0, 0.3203, -0.0026], ["Li", "4d", 0, 0.3268, 0.5], ["Mg", "2a", 0, 0, 0.0256], ["N", "2b", 0, 0.5, 0.7309], ["N", "4d", 0, 0.1668, 0.7633], ["H", "2b", 0, 0.5, 0.9469], ["H", "4d", 0, 0.1061, 0.5934]], "relaxed_in": "r²SCAN", "starting_structure": "a calculated one from the Materials Project"}, "ground_state": {"method": "r²SCAN", "program": "dft", "energy_above_hull_meV_per_atom": 0, "magnetic_order": "none"}, "notes_on_the_results": {"notes": ["By Löwdin's projections, N1's p orbital along the axis of Vzz holds 1.36 electrons, and the two across it 1.76 each on average; N2's p orbital along the axis of Vzz holds 1.37 electrons, and the two across it 1.75 each on average. These counts move charge from anions to cations, so they compare only between sites with like neighbours, and to about 0.03 electron. In our tests such counts followed large changes of a gradient, but not always those of about 10%."]}, "run_times": {"this_property": ["r²SCAN single point with electric field gradients (11 atoms, 400 k-points): 12 s on 4 vCPUs (Intel Xeon).", "r²SCAN single point (11 atoms, 400 k-points): 8 s on 4 vCPUs (Intel Xeon).", "Together these used 80 vCPU-seconds."]}}